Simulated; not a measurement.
{"formula": "C4H2N5O6Rb", "space_group": "Pc", "property": "Bader charges", "method": {"name": "r²SCAN+rVV10, with Bader's analysis of the density", "program": "our DFT code", "known_error": "In our tests on over 100 crystals, our DFT code's and VASP's mean charges of an element differed by 0.01 e in the median, and by about 0.3 e at most, in perchlorates, where our DFT code's match a calculation with all the electrons."}, "notes": ["Sites are numbered by element in the order of the structure's list, and are given only where an element's atoms differ by 0.05 e or more.", "A Bader charge is not an oxidation state: in a salt it's usually smaller, and in an alloy it also counts how the atoms share the space.", "Our own script averages the atoms' charges, and gives any maximum of the density on a bond between two like atoms of a non-metal or metalloid to those atoms.", "The remaining notes are on the crystal's structure and ground state.", "The gap in r²SCAN+rVV10 is typically 20 to 30% too narrow, by our tests."], "structure": {"cell": {"a": 7.883, "b": 5.096, "c": 12.103, "beta": 119.73}, "sites": [["Rb", "2a", -0.0052, 0.2073, 0.001], ["C", "2a", 0.0474, 0.2539, 0.7171], ["C", "2a", 0.2156, 0.4119, 0.8086], ["C", "2a", 0.4372, 0.3053, 0.384], ["C", "2a", 0.5558, 0.4116, 0.6111], ["O", "2a", 0.0074, 0.0602, 0.7727], ["O", "2a", 0.3358, 0.1239, 0.6045], ["O", "2a", 0.6038, 0.1724, 0.7852], ["O", "2a", 0.7126, 0.2214, 0.1098], ["O", "2a", 0.8026, 0.4062, 0.2933], ["O", "2a", 0.9561, 0.3005, 0.6032], ["N", "2a", 0.2943, 0.375, 0.9324], ["N", "2a", 0.2977, 0.3926, 0.2742], ["N", "2a", 0.4374, 0.4428, 0.4804], ["N", "2a", 0.497, 0.2272, 0.6716], ["N", "2a", 0.6958, 0.4028, 0.1764], ["H", "2a", 0.5379, 0.1476, 0.3992], ["H", "2a", 0.8891, 0.0419, 0.2088]], "relaxed_in": "r²SCAN+rVV10", "starting_structure": "a measured one from the Crystallography Open Database"}, "values": {"mean_charges_e": {"Rb": 0.91, "C": 1.3, "O": -0.77, "N": -0.46, "H": 0.42}, "charges_of_unlike_sites_e": {"C1": 1.71, "C2": 1.07, "C3": 1.1, "C4": 1.31, "O1": -1.23, "O2": -0.52, "O3": -0.53, "O4": -0.6, "O5": -0.51, "O6": -1.24, "N1": -0.68, "N2": -1.23, "N3": -0.89, "N4": 0.3, "N5": 0.19, "H1": 0.19, "H2": 0.65}, "mean_basin_volumes_Å3": {"Rb": 25.0, "C": 6.9, "O": 16.0, "N": 10.8, "H": 3.6}}, "ground_state": {"method": "r²SCAN+rVV10", "program": "our DFT code", "energy_above_hull_meV_per_atom": 517, "magnetic_order": "none"}, "run_times": {"this_property": ["Our DFT code, r²SCAN+rVV10 single point with Bader charges (36 atoms, 96 k-points): 32 s on 16 vCPUs (AMD EPYC)."]}}